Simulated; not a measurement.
{"formula": "Bi3CuO6", "space_group": "P2/m", "property": "Bader charges", "method": {"name": "r²SCAN, with Bader's analysis of the density", "program": "our DFT code", "known_error": "In our tests on over 100 crystals, our DFT code's and VASP's mean charges of an element differed by 0.01 e in the median, and by about 0.3 e at most, in perchlorates, where our DFT code's match a calculation with all the electrons."}, "notes": ["Sites are numbered by element in the order of the structure's list, and are given only where an element's atoms differ by 0.05 e or more.", "A Bader charge is not an oxidation state: in a salt it's usually smaller, and in an alloy it also counts how the atoms share the space.", "Our own script averages the atoms' charges, and gives any maximum of the density on a bond between two like atoms of a non-metal or metalloid to those atoms.", "The values leave out spin–orbit coupling.", "The remaining notes are on the crystal's structure and ground state.", "r²SCAN binds monovalent Cu in oxides too weakly against divalent Cu and the metal, by about 0.1 eV for each Cu atom in our test against measurement. So it makes Cu₂O unstable against CuO and Cu, though the real one is stable.", "The ground state's two gaps alone don't show whether spin–orbit coupling has inverted the bands.", "r²SCAN puts Cu's and Ag's filled d levels too high, so such a compound's gap is typically 0.8 to 1.5 eV too narrow, and can close."], "values": {"mean_charges_e": {"Bi": 1.95, "Cu": 1.23, "O": -1.18}, "charges_of_unlike_sites_e": {"Bi1": 2.01, "Bi2": 1.92, "O1": -1.25, "O2": -1.14}, "mean_basin_volumes_Å3": {"Bi": 17.9, "Cu": 11.8, "O": 13.4}}, "structure": {"cell": {"a": 3.979, "b": 5.561, "c": 6.758, "beta": 102.42}, "sites": [["Bi", "1a", 0, 0, 0], ["Bi", "2n", 0.3716, 0.5, 0.7267], ["Cu", "1c", 0, 0, 0.5], ["O", "2j", 0.5, 0.2643, 0], ["O", "4o", 0.0799, 0.233, 0.3221]], "relaxed_in": "r²SCAN", "starting_structure": "a calculated one, made by putting other elements into a structure from the Materials Project or the Crystallography Open Database and relaxing it with the learned potential PET-OMat"}, "ground_state": {"method": "r²SCAN", "program": "our DFT code", "energy_above_hull_meV_per_atom": 56, "magnetic_order": "none"}, "notes_on_the_results": {"notes": ["The remaining notes are on the crystal's structure and ground state.", "The crystal's relaxation began in space group P-1 with 10 atoms in the primitive cell, and ended within 0.03 Å of the higher symmetry of space group P2/m."]}, "run_times": {"this_property": ["Our DFT code, r²SCAN single point with Bader charges (10 atoms, 288 k-points): 16 s on 4 vCPUs (AMD EPYC)."]}}